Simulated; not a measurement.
{"formula": "Ce(IO3)4", "space_group": "P4_2/n", "property": "effective masses", "method": {"name": "r²SCAN+rVV10 without spin–orbit coupling or phonons, as the bare bands' conductivity masses, averaged over each edge's carriers at 300 K", "program": "The DFT code and BoltzTraP2 26.3.1"}, "notes": ["A carrier's mass is the harmonic mean over directions.", "The distance to the next band is the least at one k-point, among the states within 0.1 eV of the edge.", "A density-of-states mass gives the effective density of states at 300 K, and can lie under the conductivity mass where a band isn't parabolic.", "Spin–orbit coupling on its heavy atoms can change the masses markedly.", "Values are capped at 50 mₑ. A heavier mass is only rough, and the interpolation's noise can make it far too light.", "The remaining notes are on the crystal's structure and ground state.", "The gap in r²SCAN+rVV10 is typically 20 to 30% too narrow, by our tests.", "With spin–orbit coupling a gap in r²SCAN+rVV10 is usually too narrow, so it needn't be nearer the real one than the gap without."], "caution": "Some of these results are doubtful; see the notes after them.", "values": {"electron_mass_mₑ": "over 50", "electron_masses_by_direction_mₑ": {"in the ab plane": "over 50", "along c": "over 50"}, "electron_density_of_states_mass_mₑ": 27, "effective_density_of_conduction_states_at_300_K_per_cm3": 3.6e+21, "conduction_bottom_at": "Γ", "distance_to_the_next_conduction_band_eV": 0.0, "hole_mass_mₑ": 3.7, "hole_masses_by_direction_mₑ": {"in the ab plane": 9.6, "along c": 1.7}, "hole_density_of_states_mass_mₑ": 4.3, "effective_density_of_valence_states_at_300_K_per_cm3": 2.2e+20, "valence_top_at": "Γ", "distance_to_the_next_valence_band_eV": 0.0}, "structure": {"origin_choice": 2, "cell": {"a": 9.792, "c": 5.312}, "sites": [["Ce", "2a", 0.25, 0.25, 0.25], ["I", "8g", 0.0287, 0.7483, 0.2159], ["O", "8g", 0.055, 0.3357, 0.0486], ["O", "8g", 0.0926, 0.3255, 0.557], ["O", "8g", 0.1262, 0.8357, 0.7529]], "relaxed_in": "r²SCAN+rVV10", "starting_structure": "a measured one from the Crystallography Open Database"}, "ground_state": {"method": "r²SCAN+rVV10", "program": "dft", "energy_above_hull_meV_per_atom": 0, "magnetic_order": "none"}, "notes_on_the_results": {"notes": ["Electrons, whose edge lies at Γ: 160 mₑ in the ab plane and 54 along c, with a harmonic mean of 97. Their density-of-states mass, with all bands and valleys, is 27.2 mₑ. At the edge's own wavevector, the next band lies 0.04 eV higher. Among the states within 0.1 eV of the edge, that vertical distance falls to zero.", "The conduction band may be cerium's 4f, which r²SCAN misplaces.", "The remaining notes are on the crystal's structure and ground state.", "The ground state's band edges weren't searched for again with spin–orbit coupling, so its gap with that may be too wide."], "on_the_method": {"known_error": "We have no test on bands as narrow as its electrons' and holes', whose masses depend strongly on the functional, and whose real carriers often hop as small polarons."}}, "run_times": {"this_property": ["r²SCAN+rVV10 single point with band energies, 5 runs (34 atoms, 24 k-points): from 14 s (bands at 21 k-points) to 72 s (bands at 320 k-points) on 16 vCPUs (AMD EPYC), summing to 3.3 min.", "BoltzTraP2, band interpolation and Boltzmann transport (34 atoms, 27 bands, 198 irreducible k-points): 9 s on 4 vCPUs (AMD EPYC).", "Together these used 54 vCPU-minutes."]}}